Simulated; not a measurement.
{"formula": "C4H8N4", "space_group": "P2_1/c", "property": "band gap under pressure", "method": {"name": "r²SCAN+rVV10, from cells of slightly less and more volume with the shape and atoms relaxed, at 0 K", "program": "dft", "known_error": "In our tests of r²SCAN on nine mostly stiff crystals without moments, the gap's dE/d ln V was on average 1.0 eV from the measured one and its dE/dP 7 meV per GPa, though a soft crystal's error per GPa can be many times that."}, "notes": ["The remaining notes are on the crystal's structure and ground state.", "In a crystal of molecules, the gap in r²SCAN+rVV10 was typically 35 to 45% narrower than by G₀W₀ in our tests."], "caution": "Some of these results are doubtful; see the notes after them.", "structure": {"cell": {"a": 5.713, "b": 7.527, "c": 12.402, "beta": 94.49}, "sites": [["C", "4e", 0.0365, 0.0884, 0.2237], ["C", "4e", 0.1555, 0.6524, 0.4308], ["C", "4e", 0.2115, 0.7236, 0.5407], ["C", "4e", 0.2331, 0.0718, 0.3077], ["H", "4e", 0.0665, 0.6999, 0.5911], ["H", "4e", 0.1689, 0.0203, 0.3819], ["H", "4e", 0.2401, 0.6327, 0.0395], ["H", "4e", 0.2727, 0.1316, 0.6504], ["H", "4e", 0.3147, 0.2007, 0.3253], ["H", "4e", 0.3891, 0.1867, 0.0991], ["H", "4e", 0.3682, -0.017, 0.2804], ["H", "4e", 0.3704, 0.6592, 0.576], ["N", "4e", 0.0555, 0.1721, 0.127], ["N", "4e", 0.1758, 0.5225, 0.2746], ["N", "4e", 0.2458, 0.2307, 0.5937], ["N", "4e", 0.2973, 0.5622, 0.3727]], "relaxed_in": "r²SCAN+rVV10", "starting_structure": "a measured one from the Crystallography Open Database"}, "values": {"gap_slope_with_pressure_meV_per_GPa": null, "gap_slope_with_log_volume_eV": null, "least_direct_gap_slope_with_log_volume_eV": null, "hydrostatic_bulk_modulus_GPa": null}, "ground_state": {"method": "r²SCAN+rVV10", "program": "dft", "energy_above_hull_meV_per_atom": 200, "band_gap_eV": 5.21, "magnetic_order": "none"}, "notes_on_the_results": {"notes": ["Under pressure the structure rearranges, with atoms moving by up to 0.14 Å, so the numbers that follow may be far off, and don't count as results. With 2% less and more volume (steps of 0.02 in ln V), and the shape and atoms relaxed, the pressure changes by +0.24 and −0.23 GPa, which is a bulk modulus of 11.7 GPa. Each 1% of volume changes a by 0.14%, b by 0.63% and c by 0.24%, and the angles too. The r²SCAN+rVV10 gap changes by −4 meV when squeezed and by +20 meV when stretched. Those make no single slope. The squeezed side alone gives a dE/d ln V of 0.19 eV and the stretched side 1.01, and neither counts as a result. The least direct gap changes by −3 meV when squeezed and by +21 meV when stretched. Those make no single slope. The squeezed side alone gives a dE/d ln V of 0.16 eV and the stretched side 1.03, and neither counts as a result.", "The remaining notes are on the crystal's structure and ground state.", "Its volume ends 8% smaller than in the measured structure from which it began. The calculation leaves out thermal and zero-point expansion."]}, "run_times": {"this_property": ["r²SCAN+rVV10 relaxation in a fixed cell, 9 runs (64 atoms, 72 k-points): from 8 s (1 step) to 1.7 min (9 steps) on 16 vCPUs, summing to 9.6 min.", "r²SCAN+rVV10 single point with band energies, 3 runs (64 atoms, bands at 40 k-points): from 7 s (24 k-points) to 32 s (16 k-points) on 16 vCPUs, summing to 61 s.", "Together these used 2.8 vCPU-hours."]}}